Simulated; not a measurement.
{"molecule": "Si(NCO)2", "what": "The cross section and rate for the ionisation of bis(isocyanato)silicon by electrons, with its polarisability, in the gas", "formula": "C2N2O2Si", "ligands": {"NCO": "isocyanato"}, "about": "Each species is calculated as one molecule in vacuum, in its lowest form found. Molecules are chosen to fill series, and some have never been made.", "series": ["The ions of M(NCO)2, in the gas", "The ions of Si(NCO)X, in the gas", "The ions of SiX2, in the gas", "The ions of SiH₂₋ₙ(NCO)ₙ, in the gas", "The ions of SiMe₂₋ₙ(NCO)ₙ, in the gas", "The ions of SiF₂₋ₙ(NCO)ₙ, in the gas", "The ions of SiCl₂₋ₙ(NCO)ₙ, in the gas", "The ions of Si(NCO)ₙ, in the gas"], "method": {"structure": "The lowest form found of the neutral, a singlet, from starts that the learned potential OrbMol-v2 proposed. It was relaxed in ωB97X-D3(BJ), in PySCF.", "cross_section": "The binary-encounter-Bethe (BEB) model of Kim and Rudd (Phys. Rev. A 50, 3954), a formula with no fitted constant, on the binding and kinetic energies of Hartree–Fock orbitals from PySCF 2.15.1. Those are in def2-TZVP. The level with the largest share (96%) of the orbital that ωB97X-D3(BJ)'s ion lacks is moved to ωB97M-V's vertical ionisation energy, as is any that lies above that, and the others keep Hartree–Fock's energies, which are often too deep. The rates depend strongly on those levels, so they're rougher than the peak. It's the total over all the ions that a collision gives, but leaves out excitation followed by autoionisation. Orbitals of like energies are listed together. Atoms beyond Ne have that basis uncontracted, and SBKJC core potentials, after Huo and Kim (Chem. Phys. Lett. 319, 576). Ionisation from those cores is left out.", "on_G₀W₀'s_levels": "The same sum, on ωB97X-D3(BJ)'s orbitals in that basis, with their binding energies from PySCF's G₀W₀ (density-fitted, by analytic continuation), and with no level moved. Each estimates a band of the photoelectron spectrum, without spin–orbit coupling, though beyond about 20 eV a real band often breaks up into satellites. Levels that DFT puts deeper than 40 eV only keep DFT's energies, and are marked so. A level's make-up is Löwdin's, in the free atoms' orbitals.", "dipole_and_polarisability": "ωB97M-V without its VV10 term, in PySCF, with all electrons in x2c-TZVPPall and diffuse functions. The polarisability is the electronic part alone, from the dipole in small static fields."}, "checks_against_measurements": ["On 13 measured peak cross sections of main-group molecules (etchants, CO2 and halides of Si, Ga, Ge and Sn), BEB on Hartree–Fock's levels is off by a mean of 1.54 Å² (20.6%), and it misses the limits that were set beforehand (20% in values, 50% in their differences, and 85% of those with the right sign). Its mean signed error is -9.8%, and its largest is 3.71 Å². Its differences between related molecules are 38% off, and 10 of the 11 that are clearly not zero have the right sign. On those 13, BEB on G₀W₀'s levels is off by 22.7%, and misses the limits too. On 7 more (alcohols, oxides of nitrogen and C2H2), which are too few to judge, the two are off by 12.5% and 20.6%, or 16.1% and 19.5% with a rough value for SiMe4.", "The rates, and the cross sections away from the peak, aren't checked.", "On 240 measured photoelectron bands up to 20 eV, of 50 small closed-shell molecules with no metal (matched in order), G₀W₀ is off by a mean of 0.24 eV (1.6%) and at most 1.0 eV, which passes the limit of 3% that was set beforehand. On 58 measured first bands of closed shells, many with heavy atoms, G₀W₀ is off by a mean of 0.15 eV (1.3%) and at most 0.5 eV, which passes the limit of 3% that was set beforehand. Radicals' aren't checked.", "On 16 measured polarisabilities (of hydrides, halides, three metallocenes and OsO4), ωB97M-V is off by a mean of 0.31 Å³ (3.6%), which passes the limit of 6% that was set beforehand, as do its trends. It had no case like this one, so this counts as unchecked."], "vertical_ionisation_energy_eV": {"ωB97M-V": 9.66, "PBE0-D3(BJ)": 9.47, "r²SCAN-D4": 9.28, "B2GP-PLYP-D3(BJ)": 9.55, "CCSD(T)": 9.69}, "Hartree–Fock_orbitals_[binding_eV,kinetic_eV,electrons]": [[10.0, 25.7, 2, "moved to the ionisation energy"], [12.5, 50.0, 2], [12.9, 51.9, 2], [13.4, 46.1, 2], [14.2, 42.2, 2], [18.1, 47.1, 8], [19.5, 55.5, 2], [20.3, 69.6, 2], [20.9, 65.8, 2], [23.6, 40.6, 2], [34.5, 58.2, 4], [40.4, 75.3, 4], [310.8, 435.9, 4], [424.3, 601.8, 4], [561.3, 794.4, 4]], "BEB_cross_section_Å²": {"10 eV": 0.054, "12 eV": 0.389, "15 eV": 1.22, "20 eV": 2.98, "30 eV": 6.32, "50 eV": 9.46, "70 eV": 10.5, "100 eV": 10.6, "200 eV": 8.83, "500 eV": 5.41, "1000 eV": 3.34}, "its_peak": {"eV": 86, "Å²": 10.6}, "BEB_rate_coefficient_for_Maxwellian_electrons_m³_per_s": {"kT = 2 eV": {"value": 2.1e-16, "with_the_methods'_highest_and_lowest_ionisation_energies": [2.1e-16, 2.6e-16]}, "kT = 3 eV": {"value": 1.7e-15, "with_the_methods'_highest_and_lowest_ionisation_energies": [1.7e-15, 1.9e-15]}, "kT = 5 eV": {"value": 1.1e-14, "with_the_methods'_highest_and_lowest_ionisation_energies": [1.1e-14, 1.2e-14]}, "kT = 10 eV": {"value": 6.3e-14, "with_the_methods'_highest_and_lowest_ionisation_energies": [6.3e-14, 6.6e-14]}}, "on_G₀W₀'s_levels": {"G₀W₀_levels_[binding_eV,kinetic_eV,electrons,make-up]": [[9.8, 30.9, 2, "38% Si 3s, 24% Si 3p"], [11.6, 53.5, 2, "60% N 2p, 37% O 2p"], [11.9, 55.0, 2, "56% N 2p, 36% O 2p"], [12.4, 48.3, 2, "51% N 2p, 38% O 2p"], [13.1, 42.1, 2, "37% N 2p, 32% O 2p"], [16.1, 52.4, 2, "40% O 2p, 28% C 2p"], [16.4, 45.6, 6, "39% O 2p, 37% C 2p"], [17.3, 59.6, 2, "45% O 2p, 24% N 2p"], [17.8, 71.5, 2, "68% O 2p, 22% O 2s"], [18.4, 61.5, 2, "32% N 2p, 27% O 2p"], [21.0, 38.6, 2, "58% N 2p, 21% Si 3s"], [29.3, 59.6, 4, "46% N 2s, 26% C 2p"], [34.5, 76.5, 4, "55% O 2s"], [283.9, 435.2, 4, "99% C 1s", "DFT's"], [393.0, 601.2, 4, "100% N 1s", "DFT's"], [524.7, 793.7, 4, "100% O 1s", "DFT's"]], "BEB_cross_section_Å²": {"10 eV": 0.0232, "12 eV": 0.341, "15 eV": 1.41, "20 eV": 3.64, "30 eV": 7.41, "50 eV": 10.9, "70 eV": 11.9, "100 eV": 11.9, "200 eV": 9.92, "500 eV": 6.04, "1000 eV": 3.72}, "its_peak": {"eV": 84, "Å²": 12.1}, "BEB_rate_coefficient_for_Maxwellian_electrons_m³_per_s": {"kT = 2 eV": 2.2e-16, "kT = 3 eV": 1.9e-15, "kT = 5 eV": 1.3e-14, "kT = 10 eV": 7.4e-14}, "agreement": "Its first level, at 9.83 eV, is 2% above ωB97M-V's vertical ionisation energy. Its peak is 14% above that on Hartree–Fock's levels, and its rate at kT = 3 eV is 13% above theirs."}, "in_ωB97M-V": {"dipole_moment_D": 0.99, "mean_polarisability_Å³": 11.3}, "atoms_in_ωB97X-D3(BJ)_Å": "Si 0.000 0.000 0.000; O -3.235 -2.187 0.146; C -2.300 -1.538 0.377; N -1.340 -0.868 0.674; O 2.471 1.816 2.426; C 1.609 1.207 1.938; N 0.693 0.565 1.485", "run_times": ["ωB97X-D3(BJ) relaxations of a neutral species, with its vibrations, and its single points in four functionals and with spin–orbit coupling, and its ions at that structure, its Hartree–Fock orbitals and its dipole in small fields, in PySCF (7 atoms): 835 s on 4 vCPUs (AMD EPYC).", "a repeat of a neutral's Hartree–Fock orbitals, in PySCF (7 atoms): 12 s on 16 vCPUs (AMD EPYC).", "ωB97X-D3(BJ) single points of a neutral and its cation, with the neutral's Hartree–Fock orbitals and G0W0 levels, in PySCF (7 atoms): 39 s on 4 vCPUs (AMD EPYC)."]}